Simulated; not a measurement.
{"formula": "Na2S2", "space_group": "P-62m", "property": "large polarons", "method": {"name": "r²SCAN, by Fröhlich's model and Feynman's solution of it, from the band masses, the Born charges and the vibrations at Γ", "program": "dft", "known_error": "In our tests on six simple semiconductors and halides, the electrons' coupling lay within 20% of the value that follows from measurements in five (listed by Devreese, arXiv:cond-mat/0004497) and was half of it in CuCl (whose measured phonon we took from memory), and holes, edges of d or f bands and compounds of Pb, Bi or Po weren't tested."}, "notes": ["Masses are in electron masses, at the polar phonons' energy from each band edge, and α is the Fröhlich coupling. The model leaves out short-range forces, which can trap a carrier whatever its α.", "The remaining notes are on the crystal's structure and ground state.", "The gap in r²SCAN is typically 20 to 30% too narrow, by our tests."], "caution": "Some of these results are doubtful; see the notes after them.", "structure": {"cell": {"a": 7.587, "c": 5.364}, "sites": [["Na", "3f", 0.3102, 0, 0], ["Na", "3g", 0.644, 0, 0.5], ["S", "2e", 0, 0, 0.3016], ["S", "4h", "1/3", "2/3", 0.1999]], "relaxed_in": "r²SCAN", "starting_structure": "a calculated one from the Materials Project"}, "values": {"electron_frohlich_coupling": 2.44, "electron_polaron_binding_meV": 78, "electron_polaron_mass_m_e": 0.89, "hole_frohlich_coupling": 3.3, "hole_polaron_binding_meV": 104, "hole_polaron_mass_m_e": 3.0, "mean_longitudinal_polar_phonon_meV": 30}, "ground_state": {"method": "r²SCAN", "program": "dft", "energy_above_hull_meV_per_atom": 0, "magnetic_order": "none"}, "notes_on_the_results": {"notes": ["ε∞ is 3.48 and ε₀ is 6.49, and 1/ε∞ − 1/ε₀, as a mean over directions, is 0.136. The longitudinal polar modes that screen most lie between 22 and 34 meV.", "Electrons, at A: the conductivity mass is 0.39, and α uses ⟨√m⟩² = 0.66. Summed over the polar modes, α is 2.44, and with a mean phonon of 31 meV the length √(ħ/2mω) is 13.6 Å. The polaron is bound by 77.9 meV, and its mass is 0.89. With the band's anisotropy, the coupling is taken to add to the polaron's mass as α = 3.72 would in a round band. By direction and band, the masses run from about 0.15 to 2.3 or more, so one mass stands for them only roughly.", "Holes, at Γ: the conductivity mass is 1.3, and α uses ⟨√m⟩² = 1.3, over 2 bands. Summed over the polar modes, α is 3.30, and with a mean phonon of 30 meV the length √(ħ/2mω) is 10.0 Å. The polaron is bound by 104 meV, and its mass is 3.0. With the band's anisotropy, the coupling is taken to add to the polaron's mass as α = 3.76 would in a round band. The bands' mixing, which is left out, would make the polaron heavier. By direction and band, the masses run from about 0.71 to 3.5 or more, so one mass stands for them only roughly.", "With so narrow a calculated gap, ε∞ and a light band's mass can be far off, and the polarons' values with them."]}, "run_times": {"this_property": ["r²SCAN DFPT Γ-point phonons, permittivity and Born charges with their ground state (12 atoms, 80 k-points, 175-point k-mesh for the density and further k-points of its own for the field's response): 41 s on 16 vCPUs (AMD EPYC).", "r²SCAN single point with band energies, 2 runs (12 atoms, 45 k-points, bands at 42 k-points): 15 s each on 4 vCPUs (AMD EPYC).", "Together these used 13 vCPU-minutes."]}}